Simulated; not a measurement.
{"formula": "C16H6F10N2", "space_group": "P-1", "property": "spin–orbit splittings at the band edges", "method": {"name": "r²SCAN with spin–orbit coupling", "program": "dft", "known_error": "In our tests on 11 semiconductors with no atom heavier than tellurium, r²SCAN's split-off energies were typically 5% under the measured ones (in Carrier and Wei, arXiv:cond-mat/0403409), while its gaps are usually too narrow, and its spin splittings have had only one test against measurement (Sakano et al., arXiv:1205.3005)."}, "notes": ["The bands, and so the gap, were made self-consistent with spin–orbit coupling, with no atom moved.", "The crystal has an inversion, which with time reversal keeps every level twofold, so no band's spins are split.", "Coordinates of k are in the reciprocal axes of the conventional cell.", "The remaining notes are on the crystal's structure and ground state.", "In a crystal of molecules, the gap in r²SCAN+rVV10 was typically 35 to 45% narrower than by G₀W₀ in our tests."], "values": {"r²SCAN_gap_without_the_coupling_eV": 2.54, "r²SCAN_gap_with_the_coupling_eV": 2.54, "valence_top_at": "zone-boundary point k = (0.5, 0, −0.5)", "conduction_bottom_at": "near k = (−0.08, 0.08, 0.25)", "valence_spin_splitting_meV": 0, "valence_spin_splitting_coefficient_α_eV_Å": 0, "conduction_spin_splitting_meV": 0, "conduction_spin_splitting_coefficient_α_eV_Å": 0}, "structure": {"cell": {"a": 6.114, "b": 7.449, "c": 8.252, "alpha": 91.69, "beta": 107.78, "gamma": 98.97}, "sites": [["C", "2i", 0.0033, 0.4321, 0.0651], ["C", "2i", 0.1966, 0.8312, 0.8623], ["C", "2i", 0.2095, 0.4574, 0.2219], ["C", "2i", 0.2053, 0.7945, 0.6973], ["C", "2i", 0.2418, 0.015, 0.9227], ["C", "2i", 0.2524, 0.9332, 0.5977], ["C", "2i", 0.2827, 0.1545, 0.8234], ["C", "2i", 0.2894, 0.1137, 0.6603], ["H", "2i", 0.2154, 0.3345, 0.2896], ["H", "2i", 0.2025, 0.5701, 0.307], ["H", "2i", 0.3689, 0.4938, 0.1886], ["N", "2i", 0.1714, 0.6994, 0.9735], ["F", "2i", 0.1743, 0.6222, 0.6335], ["F", "2i", 0.2415, 0.0584, 0.0808], ["F", "2i", 0.2583, 0.8938, 0.4403], ["F", "2i", 0.3131, 0.3277, 0.8831], ["F", "2i", 0.3273, 0.2476, 0.5637]], "relaxed_in": "r²SCAN+rVV10", "starting_structure": "a measured one from the Crystallography Open Database"}, "ground_state": {"method": "r²SCAN+rVV10", "program": "dft", "energy_above_hull_meV_per_atom": 363, "magnetic_order": "none"}, "notes_on_the_results": {"notes": ["Without the coupling, neither edge is a threefold level that lies clear of the other bands, so no split-off energy is given.", "The remaining notes are on the crystal's structure and ground state.", "Its volume ends 6% smaller than in the measured structure from which it began. The calculation leaves out thermal and zero-point expansion."]}, "run_times": {"this_property": ["r²SCAN single point, 2 runs (34 atoms): 7 s (36 k-points) and 15 s (120 k-points) on 16 vCPUs (AMD EPYC).", "r²SCAN single point with band energies, 3 runs (34 atoms, 36 k-points): from 7 s (bands at 31 k-points) to 17 s (bands at 144 k-points) on 16 vCPUs (AMD EPYC), summing to 32 s.", "r²SCAN+SOC single point with band energies (34 atoms, 36 k-points, with a search for the band edges over many further k-points): 20 s on 16 vCPUs (AMD EPYC).", "Together these used 20 vCPU-minutes."]}}